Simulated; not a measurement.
{"formula": "CuMgRhO4", "space_group": "Imma", "property": "orbital make-up of the electronic states", "method": {"name": "r²SCAN+U (U = 3 eV on Cu), with Löwdin's projections of the states", "program": "our DFT code", "known_error": "In our tests on eleven compounds of Cr to Ni, VASP's U, which acts on other orbitals than our DFT code's, gave the d states 1 to 9 points more of the valence edge, in one made the lowest empty state another band's, and moved the d states' centre up by up to 0.4 eV and the anion's p down by up to 0.6 in the five where those were compared, while another choice of orbitals often changes a share by 10 to 60% of itself."}, "notes": ["Our DFT code projects the states on free atoms' orbitals, made orthogonal by Löwdin's method, and our own script averages over energy, so counts and shares are approximate.", "A shell's centre is the mean energy of the middle 80% of its filled states, over all its element's atoms, and its marks are the means around their 10% and 90% points. Its count includes its share of the bonds, so a formally empty shell has one too.", "What a shell has below the lowest energy that is counted, as in the 2s bands of N, O and F, is left out, so its count can be short.", "Energies are from the Fermi level, and states are counted down to −12 eV. A shell may have gaps between its marks, so its centre is a mean and needn't be a level. Weight in a distant band can pull a mark far out, and the centre too.", "The U lowers the filled states of the shell that it acts on and raises the empty ones, so these figures depend on its size.", "Densities of states are of both spins, and are converged to about 5%, except beside narrow peaks and in dips. Those at the Fermi level are averaged over about 0.1 eV, so beside a steep edge they take in its tail.", "The rest of the states lies in shells that aren't named, such as most elements' outer s, or in no orbital, as between the atoms. Most metals' empty p shells aren't projected on, so their neighbours' counts and shares take in part of that weight.", "The remaining notes are on the crystal's structure and ground state.", "r²SCAN+U can choose the wrong magnetic order, or give one to a crystal that really has none."], "caution": "The crystal's structure or ground state is in some doubt; see the notes after the results.", "values": {"filled_shells": {"Cu 3d": {"electrons_per_atom": 9.2, "centre_eV": -3.85, "lower_mark_eV": -6.2, "upper_mark_eV": -1.8}, "Rh 4d": {"electrons_per_atom": 7.0, "centre_eV": -3.16, "lower_mark_eV": -6.4, "upper_mark_eV": -0.5}, "O 2p": {"electrons_per_atom": 5.1, "centre_eV": -3.93, "lower_mark_eV": -6.3, "upper_mark_eV": -1.2}}, "states_at_the_fermi_level_per_eV_per_atom": 0.26, "mean_states_per_eV_per_atom_in_ranges_from_the_fermi_level": {"−1.5 to 0 eV": 0.6, "−0.3 to 0 eV": 0.32, "0 to 0.3 eV": 0.29, "0 to 1.5 eV": 0.097}, "shares_at_the_fermi_level_percent": {"Rh 4d": 49, "O 2p": 43, "Cu 3d": 5, "the rest": 3}, "states_at_the_fermi_level_per_eV_per_atom_of_its_element": {"Cu 3d": 0.089, "Rh 4d": 0.9, "O 2p": 0.2}}, "structure": {"cell": {"a": 5.758, "b": 6.008, "c": 8.899}, "sites": [["Cu", "4c", 0.25, 0.25, 0.25], ["Mg", "4e", 0, 0.25, 0.6538], ["Rh", "4a", 0, 0, 0], ["O", "8h", 0, 0.031, 0.2261], ["O", "8i", 0.2236, 0.25, 0.977]], "relaxed_in": "r²SCAN+U (U = 3 eV on Cu)", "starting_structure": "a calculated one from the Alexandria database"}, "ground_state": {"method": "r²SCAN+U", "program": "our DFT code", "energy_above_hull_meV_per_atom": 71, "magnetic_order": "ferrimagnetic"}, "notes_on_the_results": {"notes": ["Within 1.5 eV of the Fermi level the density of states, per eV and atom and averaged over about 0.1 eV, is highest (0.80) at the lower end of that range. Unaveraged, it is under 0.002, as in a gap or a very light band, from about +0.58 to +1.48 eV.", "The remaining notes are on the crystal's structure and ground state.", "The electrons with a U may settle in several states, and this is the lowest that a search found in this cell.", "The crystal comes out as a metal with its U, which suits insulators: a U favours moments, and an order of charges or orbitals that would open a gap can be missed.", "The ground state leaves out spin–orbit coupling, which is strong on Rh, and can change or remove the moments, and with them the order and any gap."]}, "run_times": {"this_property": ["Our DFT code, r²SCAN+U single point with density of states (14 atoms, 8×8×8 k-mesh, 15×15×15 k-mesh for the density of states, spin-polarised): 93 s on 16 vCPUs (AMD EPYC)."]}}